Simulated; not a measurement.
{"step": "NH3* → NH2* + H*", "face": "CoSi₂(111)", "about": "Part of a network of reactions for the thermal atomic layer deposition of CoSi2 on itself. The slab was cut from the crystal at rev-vdW-DF2's lattice (a = 5.349 Å), and is 10.7 Å thick, with its lowest 50% of atoms held and Si outermost. In rev-vdW-DF2 it had the lowest surface energy of 18 endings of 9 low-index faces that aren't polar, each in its smallest cell, at chemical potentials midway between those of the film's equilibria with its two neighbouring solids. In rev-vdW-DF2's tests of this slab with Cl, CO and an adatom, a finer k-mesh than the energies' moved an energy of adsorption by up to 0.02 eV (1.6%), a wider cell (where the site was the same) by 0.01 eV (1.2%), and more held layers by 0.09 eV (7.5%), where the percentages are of those energies' mean size.", "method": "Plane-wave PAW DFT in our DFT code. rev-vdW-DF2 made the structures and vibrations, from starts that learned potentials proposed, and r²SCAN+rVV10, optB88-vdW and RPBE are single points on those structures. optB88-vdW is close kin to rev-vdW-DF2, so their agreement shows little, and RPBE has no dispersion, so it binds large fragments too weakly. A star marks what is adsorbed. Each fragment is alone in its cell on a clean face, where a film that grows is crowded and rough. Energies are electronic, with no zero-point energy unless they say so. The slab is Co36Si72, with its lowest 54 atoms held, in a cell of 1.12 nm² by 25 Å, with a dipole correction. Its k-mesh is 2×2 shifted for structures and 3×3 shifted for energies, which are extrapolated from a Gaussian smearing of 0.2 eV. Each energy had a search for lower electronic states. rev-vdW-DF2's also tested for a magnet, and the other methods have spin only where it found one. Wavenumbers are with the slab held still, so by the reduced mass the stretch of a bond to one of its atoms is too low, by up to about half where that atom is much the lighter. Reactants and products are each at their lowest found, and apart, from runs that aren't among those timed here. Free molecules and solids were relaxed in rev-vdW-DF2 too, in cells and meshes of their own, and each method has one cutoff for them and the slab. Atoms count as bonded within 1.22 times the sum of their covalent radii plus 0.1 Å, and hollows of different stacking aren't told apart.", "search": "The learned potential PET-MAD began 18 scans and 40 guesses with the bonds half made, and refined the lowest, which it also tried at 24 other places. Another learned potential climbed from 32 copies of the lowest tops. DFT tried 2 of the lowest paths, and a lower one may exist. Moves between sites and conformers are taken to be faster than the step. One calculator jumped between all these structures, which is the likely cause of any warning on its trajectory's energy.", "known_errors": ["Against 15 barriers of small molecules on Ru, Rh, Ir and NiAl, derived from measurements (three are those of functionals that match molecular beams, one of them RPBE), the mean absolute error was 0.41 eV (46% of the mean size) in rev-vdW-DF2, 0.50 (55%) in r²SCAN+rVV10, 0.35 (39%) in optB88-vdW and 0.16 (18%) in RPBE. On average rev-vdW-DF2 put the 7 from the gas 0.56 eV (77%) too low, the 5 splittings on the surface 0.29 eV (31%) too low and the 3 recombinations 0.28 eV (22%) too high. In rev-vdW-DF2, 29 differences between them of over 0.2 eV (0.87 on average) were 58% off, and 86% had the right sign. So rev-vdW-DF2 missed our pass mark (0.2 eV and 25%, with differences under 50% off and 85% right in sign). RPBE met it. Trends between faces are barely tested. No measured case had a halogen, a precursor or a large ligand, or was on Mo or a silicide.", "A random 162 steps were searched again on PET-MAD alone, about three times as hard and from another seed. In rev-vdW-DF2 its top was over 0.1 eV lower (about 14% of a typical barrier) in 24, and that much higher in 11. Only 10 of the lower ones were converged saddles that lead to the products, and those were at most 0.5 eV lower.", "As a test of the program alone, VASP made r²SCAN+rVV10 single points on the same structures for 1099 steps of smaller fragments without spin. Its barriers differed from our DFT code's by a mean 0.004 eV (0.6% of their mean size), and by at most 0.03."], "outcome": "The top is a saddle that was converged on DFT's forces, with a negative curvature along its mode. DFT relaxations from its two sides gave the structures before and after it. Those could stop at 0.05 eV/Å, so either may be a shelf and no true minimum.", "top_above_the_reactants_eV": {"rev-vdW-DF2": 0.94, "r²SCAN+rVV10": 1.0, "optB88-vdW": 0.97, "RPBE": 1.02, "range": "0.08 eV, 8% of their mean size (0.06 eV without RPBE)"}, "top_above_the_free_molecule_eV": {"rev-vdW-DF2": 0.07, "r²SCAN+rVV10": -0.08, "optB88-vdW": 0.13, "RPBE": 0.55, "range": "0.63 eV, 304% of their mean size (0.21 eV without RPBE)", "signs": "differ"}, "reaction_energy_eV": {"rev-vdW-DF2": -0.34, "r²SCAN+rVV10": -0.49, "optB88-vdW": -0.32, "RPBE": -0.21, "range": "0.28 eV, 82% of their mean size (0.17 eV without RPBE)", "signs": "agree"}, "rates": {"about": "By transition-state theory, at kT/h over the highest in free energy of the top and the two sides, with no tunnelling, diffusion or count of equivalent paths. Where two fragments meet, a constant is per site, and is to be multiplied by both coverages. The adsorbate's atoms vibrate harmonically on a rigid slab, with imaginary modes and those under 50 cm⁻¹ raised to that, which understates the entropy of what is loosely bound.", "°C": [200, 300, 400], "forward": {"rev-vdW-DF2_zero_point_change_to_the_top_eV": -0.25, "rev-vdW-DF2_prefactor_over_the_top_at_300_°C_per_s": "7.0e+12", "log10_rate_constant_per_s": {"rev-vdW-DF2": [5.4, 6.8, 7.7], "r²SCAN+rVV10": [4.7, 6.2, 7.3], "optB88-vdW": [5.1, 6.5, 7.5], "RPBE": [4.6, 6.1, 7.2], "range": [0.8, 0.7, 0.5], "range_without_RPBE": [0.7, 0.6, 0.4]}}, "backward": {"rev-vdW-DF2_zero_point_change_to_the_top_eV": -0.12, "rev-vdW-DF2_prefactor_over_the_top_at_300_°C_per_s": "9.5e+13", "log10_rate_constant_per_s": {"rev-vdW-DF2": [1.5, 3.8, 5.4], "r²SCAN+rVV10": [-0.8, 1.9, 3.8], "optB88-vdW": [1.4, 3.7, 5.3], "RPBE": [2.1, 4.3, 5.8], "range": [2.9, 2.4, 2.0], "range_without_RPBE": [2.3, 1.9, 1.6]}}, "from_the_gas": {"about": "Of an ideal gas that is trapped at every collision, and then either leaves or takes this step, on 15 sites a nm².", "collisions_per_site_and_s_at_10_Pa": [20000.0, 18000.0, 16000.0], "log10_chance_per_collision": {"rev-vdW-DF2": [-1.9, -1.9, -1.8], "r²SCAN+rVV10": [-0.5, -0.7, -0.8], "optB88-vdW": [-2.5, -2.4, -2.3], "RPBE": [-6.9, -6.0, -5.4], "range": [6.4, 5.3, 4.6], "range_without_RPBE": [2.0, 1.7, 1.5]}}}, "in_rev-vdW-DF2": {"apart": {"NH3*": "N to 1 Si", "H*": "H to 1 Co and 1 Si", "NH2*": "N to 1 Co and 1 Si"}, "along_the_path": {"before": {"eV_against_the_top_on_the_structures_mesh": -0.94, "parting_N1–H2_Å": 1.03, "bonded": "N to 1 Si"}, "top": {"eV_against_the_top_on_the_structures_mesh": 0.0, "parting_N1–H2_Å": 1.48, "bonded": "N to 1 Si; H to 1 Co"}, "after": {"eV_against_the_top_on_the_structures_mesh": -1.28, "parting_N1–H2_Å": 3.49, "bonded": "N to 1 Co and 1 Si; H to 1 Co and 1 Si"}}, "at_the_top": {"bonds_to_the_slab_Å": {"N1–Si(s)": [1.83], "H2–Co(s)": [1.74]}, "own_bonds_Å": {"N1–H3": 1.02, "N1–H4": 1.02}, "bader_charge_e": -0.42, "bader_charges_e": {"N1": -1.33, "H2": 0.13, "H3": 0.39, "H4": 0.39}, "work_function_eV": {"clean": 5.15, "with_it": 4.53}, "d_band_centre_of_the_bonded_atoms_when_clean_eV": -1.26, "largest_move_of_a_slab_atom_Å": 0.05, "wavenumbers_cm-1": "1199i 84i 154 209 527 618 709 849 1010 1472 3351 3469", "structure_Å": "N1 0.00 0.00 1.77; H2 -1.09 0.66 1.02; H3 -0.32 -0.80 2.32; H4 0.59 0.63 2.32; Si(s) 0.45 -0.28 0.01; Co(s) -1.52 0.85 -0.66"}}, "notes": ["No barrier was sought between the gas and its adsorbed state."], "doubts": ["Some of these results are doubtful; see the notes after them."], "notes_on_the_results": {"doubts": ["The top has a second imaginary mode, of 84i cm⁻¹, so a lower structure may lie near."]}, "run_times": ["a search for a fragment's poses with the learned potential PET-MAD (112 atoms): 198 s on 16 vCPUs (AMD EPYC).", "a search for a step's saddles with the learned potential PET-MAD (112 atoms): 1,275 s on 16 vCPUs (AMD EPYC).", "rev-vdW-DF2 search for a saddle and its ends in our DFT code, with the learned potential PET-MAD choosing the steps, 2 runs (112 atoms): 586 to 694 s each on 16 vCPUs (AMD EPYC).", "rev-vdW-DF2 relaxation of a slab in our DFT code (108 atoms): 32 s on 16 vCPUs (AMD EPYC).", "rev-vdW-DF2 single point on a slab in our DFT code, with a search for lower electronic states, 3 runs (108 to 112 atoms): 21 to 407 s each on 16 vCPUs (AMD EPYC).", "r²SCAN+rVV10 single point on a slab in our DFT code, with a search for lower electronic states, 2 runs (108 to 112 atoms): 135 to 187 s each on 16 vCPUs (AMD EPYC).", "optB88-vdW single point on a slab in our DFT code, with a search for lower electronic states, 2 runs (108 to 112 atoms): 38 to 63 s each on 16 vCPUs (AMD EPYC).", "RPBE single point on a slab in our DFT code, with a search for lower electronic states, 2 runs (108 to 112 atoms): 31 to 48 s each on 16 vCPUs (AMD EPYC).", "searches for saddles and their ends with a learned potential, and not DFT (112 atoms): 21 s on one shared H100.", "rev-vdW-DF2 force constants of an adsorbate by finite differences in our DFT code (112 atoms): 496 s on 16 vCPUs (AMD EPYC)."]}